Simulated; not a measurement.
{"formula": "CuAsO2", "space_group": "P-1", "property": "spin–orbit splittings at the band edges", "method": {"name": "r²SCAN with spin–orbit coupling", "program": "dft", "known_error": "In our tests on 11 semiconductors with no atom heavier than tellurium, r²SCAN's split-off energies were typically 5% under the measured ones (in Carrier and Wei, arXiv:cond-mat/0403409), while its gaps are usually too narrow, and its spin splittings have had only one test against measurement (Sakano et al., arXiv:1205.3005)."}, "notes": ["The bands, and so the gap, were made self-consistent with spin–orbit coupling, with no atom moved.", "The crystal has an inversion, which with time reversal keeps every level twofold, so no band's spins are split.", "Coordinates of k are in the reciprocal axes of the conventional cell.", "The remaining notes are on the crystal's structure and ground state.", "r²SCAN binds monovalent Cu in oxides too weakly against divalent Cu and the metal, by about 0.1 eV for each Cu atom in our test against measurement. So it makes Cu₂O unstable against CuO and Cu, though the real one is stable.", "r²SCAN+rVV10 puts Cu's and Ag's filled d levels too high, so such a compound's gap is typically 0.8 to 1.5 eV too narrow, and can close."], "values": {"r²SCAN_gap_without_the_coupling_eV": 1.37, "r²SCAN_gap_with_the_coupling_eV": 1.36, "valence_top_at": "Γ", "conduction_bottom_at": "near k = (0.47, −0.03, 0.48)", "valence_spin_splitting_meV": 0, "valence_spin_splitting_coefficient_α_eV_Å": 0, "conduction_spin_splitting_meV": 0, "conduction_spin_splitting_coefficient_α_eV_Å": 0}, "structure": {"cell": {"a": 4.616, "b": 5.132, "c": 5.552, "alpha": 61.77, "beta": 71.4, "gamma": 75.54}, "sites": [["Cu", "2i", 0.0626, 0.2171, 0.0415], ["As", "2i", 0.3737, 0.3203, 0.4176], ["O", "2i", 0.2634, 0.895, 0.6514], ["O", "2i", 0.3969, 0.3174, 0.7387]], "relaxed_in": "r²SCAN+rVV10", "starting_structure": "a calculated one from the Alexandria database"}, "ground_state": {"method": "r²SCAN+rVV10", "program": "dft", "energy_above_hull_meV_per_atom": 117, "magnetic_order": "none"}, "notes_on_the_results": {"notes": ["Without the coupling, neither edge is a threefold level that lies clear of the other bands, so no split-off energy is given."]}, "run_times": {"this_property": ["r²SCAN single point, 2 runs (8 atoms): 5 s (80 k-points) and 15 s (336 k-points) on 4 vCPUs (AMD EPYC).", "r²SCAN single point with band energies (8 atoms, 80 k-points, bands at 301 k-points): 6 s on 16 vCPUs (AMD EPYC).", "r²SCAN single point with band energies (8 atoms, 80 k-points, bands at 31 k-points): 7 s on 4 vCPUs (AMD EPYC).", "r²SCAN+SOC single point with band energies (8 atoms, 80 k-points, with a search for the band edges over many further k-points): 10 s on 16 vCPUs (AMD EPYC).", "Together these used 6.1 vCPU-minutes."]}}